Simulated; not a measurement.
{"material": "Cu(111) on Ta₂O₅(110) (B-type pentoxide structure)", "family": "metal films on oxides and halides", "design": {"metal": "Cu(111)", "substrate": "Ta2O5(110)"}, "interface": "Cu(111) on Ta₂O₅(110) (B-type pentoxide structure)", "metal_structure": "fcc", "model": "A clean film on a clean face, at 0 K. It is strained to a common cell with at least six of its atoms to a layer, and never to a smaller one or a multiple of that, even where the two lattices match, so it usually meets the face at many different sites. The work of adhesion is the work to part them, or twice the metal's surface energy if that is less. The contact angle follows from it by the Young–Dupré equation.", "method": "r²SCAN+rVV10 with PAW at 450 eV, in the DFT code. The learned potential PET-MAD searched for the face's reconstruction and the film's placing, and DFT relaxed the lowest that it found, with the ceramic's lower half held and the film's outer layers rigid. There is no dipole correction. Each material's crystal and surface energy, and an insulator's band edges, were calculated once beforehand, and aren't among this design's timed runs.", "check_against_measurements": {"summary": "The work of adhesion was compared with published wetting, mostly read at second hand (Harding 1970, Ogino 1973, Li 1992, Gladkikh 2015, and others). Nearly all is of liquid drops, whose works were divided by 0.78, the median ratio of the liquids' measured tensions to the calculated surface energies. On 46 pairs, changes were 0.73 J/m² off, against 0.84 for predicting none, but changes of substrate alone were no better than predicting none, and Fe, Co and Ni on silica came out about 1 J/m² too low. So the least change is supported only for a change of metal. A single contact angle, fitted to all pairs, does better, at 0.60. Pairs that reacted in the laboratory were left out, though some are allowed here, such as Ti on MgO. The angle was not scored, and the height and the barrier are unchecked. Three pairs that were found later, on Y₂O₃ and BaTiO₃, were missed by 0.4 to 0.6 J/m², and leave those figures nearly as they are. Only 16 of the listed crystals were compared, so the rest are unchecked, as are films of Sb, Bi and compounds.", "properties": {"work of adhesion": {"bar": "missed, with an error in a change of 0.73 J/m² where at most 0.45 was allowed, and 73% of signs right where 80% were needed", "least_change_taken_as_resolved": "0.8 J/m²"}}, "failed": {"a work of adhesion's change between two substrates": "an error in a change of 0.68 J/m², against a bar of 0.45 and 0.60 for predicting no change"}}, "warnings": ["There is no Hubbard U, and no spin unless the metal is a magnet, so electrons that pass to the oxide's cations are poorly described."], "work_of_adhesion_J_per_m2": 1.04, "work_to_part_J_per_m2": 1.04, "work_to_part_before_sides_relax_J_per_m2": 1.35, "work_to_part_by_PET_MAD_J_per_m2": 0.68, "given_back_as_sides_relax_J_per_m2": {"film": 0.07, "ceramic": 0.24}, "contact_angle_degrees": 116, "metal_surface_energy_J_per_m2": 1.85, "ceramic_surface_energy_mean_of_both_faces_J_per_m2": 1.43, "first_layer_above_highest_ceramic_atom_angstrom": 2.04, "first_layer_to_nearest_ceramic_atom": {"Cu–O": {"least_angstrom": 2.07, "mean_angstrom": 2.73, "film_atoms": 13, "film_atoms_near_the_least": 4, "near_means_within_angstrom": 0.35}, "Cu–Ta": {"least_angstrom": 2.56, "mean_angstrom": 3.31, "film_atoms": 13, "film_atoms_near_the_least": 3, "near_means_within_angstrom": 0.35}}, "in_the_top_angstrom_of_a_cell_of_the_bare_face": "2 O and 1 Ta", "area_angstrom2": 73.3, "film_principal_strains": [0.0266, 0.0008], "angle_as_laid_between_film_shortest_in_plane_bond_and_face_shortest_repeat_degrees": 24.0, "k_mesh": [4, 3, 1], "electron_barrier_with_HSE06_edges_eV": 1.83, "ceramic_HSE06_gap_on_its_mesh_eV": 4.79, "barrier_range_over_the_middle_atoms_eV": 0.7, "barrier_definition": "The bulk's HSE06 conduction edge, lined up on the electrostatic potential at the slab's middle atoms, less the slab's r²SCAN+rVV10 Fermi level. The range is the span of those atoms' line-ups. That span is between single sites of a thin, relaxed slab, and isn't the mean's error. In 173 test designs the innermost atoms alone moved the mean by at most about 0.25 eV.", "bulk_HSE06_and_r2SCAN_edges_seconds_on_16_CPUs": 100, "crystals": ["Ta₂O₅ is indexed in C2/c, with a = 12.782 Å, b = 4.846 Å, c = 5.512 Å, β = 104.2°, as DFT relaxed it. It started from the Crystallography Open Database's entry 1528678, of Nb2O5, which PET-MAD relaxed first."], "structure_relaxed_by_PET_MAD": {"cell_angstrom": [[-1.569, 6.652, 0.0], [-11.024, 0.0, 0.0], [0.0, 0.0, 27.555]], "elements": ["O", "O", "Ta", "Ta", "O", "O", "O", "O", "O", "O", "Ta", "Ta", "O", "O", "O", "O", "Ta", "Ta", "O", "O", "O", "O", "O", "O", "Ta", "Ta", "O", "O", "O", "O", "Ta", "Ta", "O", "O", "O", "O", "O", "O", "Ta", "Ta", "O", "O", "O", "O", "Ta", "Ta", "O", "O", "O", "O", "O", "O", "Ta", "Ta", "O", "O", "Cu", "Cu", "Cu", "Cu", "Cu", "Cu", "Cu", "Cu", "Cu", "Cu", "Cu", "Cu", "Cu", "Cu", "Cu", "Cu", "Cu", "Cu", "Cu", "Cu", "Cu", "Cu", "Cu", "Cu", "Cu", "Cu", "Cu", "Cu", "Cu", "Cu", "Cu", "Cu", "Cu", "Cu", "Cu", "Cu", "Cu", "Cu", "Cu", "Cu", "Cu", "Cu", "Cu", "Cu", "Cu", "Cu", "Cu", "Cu", "Cu", "Cu", "Cu", "Cu"], "positions_angstrom": [[-5.786, 4.627, 5.5], [-11.299, 4.627, 5.5], [-5.298, 2.833, 6.097], [-10.811, 2.833, 6.097], [-5.236, 0.993, 5.628], [-10.748, 0.993, 5.628], [-2.788, 0.576, 6.55], [-8.3, 0.576, 6.55], [-3.614, 3.075, 6.663], [-9.126, 3.075, 6.663], [-6.004, 6.116, 6.748], [-11.517, 6.116, 6.748], [-0.954, 2.713, 7.479], [-6.466, 2.713, 7.479], [-2.007, 5.5, 7.644], [-7.52, 5.5, 7.644], [-2.618, 1.831, 7.968], [-8.13, 1.831, 7.968], [-4.816, 5.204, 8.106], [-10.328, 5.204, 8.106], [-4.42, 0.964, 8.439], [-9.932, 0.964, 8.439], [-1.63, 0.627, 9.082], [-7.142, 0.627, 9.082], [-3.31, 5.169, 9.203], [-8.822, 5.169, 9.203], [-2.947, 3.295, 9.241], [-8.459, 3.295, 9.241], [-5.67, 2.98, 10.26], [-11.185, 2.983, 10.238], [-5.373, 1.15, 10.196], [-10.889, 1.154, 10.192], [-1.518, 5.617, 10.277], [-7.021, 5.615, 10.277], [-4.225, 5.324, 10.963], [-9.743, 5.322, 10.958], [-3.803, 1.127, 11.221], [-9.316, 1.129, 11.22], [-6.059, 4.483, 11.474], [-11.58, 4.476, 11.469], [-1.07, 0.817, 11.733], [-6.578, 0.793, 11.735], [-2.101, 3.587, 12.209], [-7.617, 3.618, 12.209], [-2.667, 0.206, 12.494], [-8.187, 0.198, 12.483], [-4.945, 3.298, 12.857], [-10.454, 3.281, 12.822], [-5.864, 5.763, 12.861], [-11.398, 5.763, 12.843], [-3.367, 5.486, 13.783], [-8.96, 5.461, 13.801], [-3.332, 3.534, 13.585], [-8.853, 3.518, 13.575], [-2.893, 1.543, 13.901], [-8.364, 1.553, 13.878], [-11.402, 9.604, 16.076], [-13.437, 11.088, 15.933], [-7.014, 9.121, 15.955], [-9.074, 10.602, 16.033], [-11.096, 12.113, 15.802], [-11.634, 7.009, 15.936], [-2.638, 8.574, 15.936], [-4.71, 10.107, 16.155], [-6.8, 11.615, 15.919], [-7.226, 6.533, 15.932], [-9.342, 8.099, 15.84], [-2.898, 5.938, 15.77], [-4.954, 7.608, 15.827], [-10.775, 8.216, 17.982], [-12.88, 9.773, 17.999], [-6.397, 7.737, 17.923], [-8.496, 9.228, 17.974], [-10.547, 10.839, 17.997], [-12.558, 12.331, 17.911], [-2.065, 7.199, 17.905], [-4.112, 8.711, 18.012], [-6.216, 10.313, 18.015], [-8.231, 11.854, 17.977], [-8.733, 6.724, 17.892], [-3.859, 11.369, 17.997], [-4.352, 6.213, 17.884], [-10.193, 6.908, 19.999], [-12.251, 8.443, 19.999], [-5.832, 6.396, 19.999], [-7.89, 7.932, 19.999], [-9.948, 9.467, 19.999], [-12.006, 11.002, 19.999], [-1.471, 5.885, 19.999], [-3.529, 7.42, 19.999], [-5.587, 8.955, 19.999], [-7.645, 10.49, 19.999], [-9.704, 12.025, 19.999], [-3.285, 9.978, 19.999], [-5.343, 11.514, 19.999], [-11.402, 9.637, 22.055], [-13.46, 11.172, 22.055], [-7.041, 9.126, 22.055], [-9.099, 10.661, 22.055], [-11.157, 12.196, 22.055], [-11.647, 7.079, 22.055], [-2.68, 8.614, 22.055], [-4.738, 10.149, 22.055], [-6.796, 11.684, 22.055], [-7.286, 6.567, 22.055], [-9.344, 8.102, 22.055], [-2.925, 6.055, 22.055], [-4.983, 7.59, 22.055]]}, "structure_relaxed_by_DFT": {"cell_angstrom": [[-1.569, 6.652, 0.0], [-11.024, 0.0, 0.0], [0.0, 0.0, 27.555]], "elements": ["O", "O", "Ta", "Ta", "O", "O", "O", "O", "O", "O", "Ta", "Ta", "O", "O", "O", "O", "Ta", "Ta", "O", "O", "O", "O", "O", "O", "Ta", "Ta", "O", "O", "O", "O", "Ta", "Ta", "O", "O", "O", "O", "O", "O", "Ta", "Ta", "O", "O", "O", "O", "Ta", "Ta", "O", "O", "O", "O", "O", "O", "Ta", "Ta", "O", "O", "Cu", "Cu", "Cu", "Cu", "Cu", "Cu", "Cu", "Cu", "Cu", "Cu", "Cu", "Cu", "Cu", "Cu", "Cu", "Cu", "Cu", "Cu", "Cu", "Cu", "Cu", "Cu", "Cu", "Cu", "Cu", "Cu", "Cu", "Cu", "Cu", "Cu", "Cu", "Cu", "Cu", "Cu", "Cu", "Cu", "Cu", "Cu", "Cu", "Cu", "Cu", "Cu", "Cu", "Cu", "Cu", "Cu", "Cu", "Cu", "Cu", "Cu", "Cu", "Cu"], "positions_angstrom": [[-5.786, 4.627, 5.5], [-11.299, 4.627, 5.5], [-5.298, 2.833, 6.097], [-10.811, 2.833, 6.097], [-5.236, 0.993, 5.628], [-10.748, 0.993, 5.628], [-2.788, 0.576, 6.55], [-8.3, 0.576, 6.55], [-3.614, 3.075, 6.663], [-9.126, 3.075, 6.663], [-6.004, 6.116, 6.748], [-11.517, 6.116, 6.748], [-0.954, 2.713, 7.479], [-6.466, 2.713, 7.479], [-2.007, 5.5, 7.644], [-7.52, 5.5, 7.644], [-2.618, 1.831, 7.968], [-8.13, 1.831, 7.968], [-4.816, 5.204, 8.106], [-10.328, 5.204, 8.106], [-4.42, 0.964, 8.439], [-9.932, 0.964, 8.439], [-1.63, 0.627, 9.082], [-7.142, 0.627, 9.082], [-3.31, 5.169, 9.203], [-8.822, 5.169, 9.203], [-2.947, 3.295, 9.241], [-8.459, 3.295, 9.241], [-5.662, 2.986, 10.23], [-11.179, 2.987, 10.216], [-5.384, 1.151, 10.199], [-10.899, 1.154, 10.198], [-1.521, 5.614, 10.267], [-7.026, 5.613, 10.263], [-4.227, 5.319, 10.944], [-9.744, 5.322, 10.94], [-3.811, 1.118, 11.204], [-9.327, 1.123, 11.211], [-6.066, 4.471, 11.469], [-11.583, 4.467, 11.469], [-1.082, 0.823, 11.718], [-6.59, 0.805, 11.716], [-2.088, 3.586, 12.198], [-7.616, 3.614, 12.181], [-2.674, 0.202, 12.499], [-8.188, 0.199, 12.493], [-4.988, 3.298, 12.854], [-10.481, 3.289, 12.819], [-5.881, 5.772, 12.84], [-11.406, 5.774, 12.832], [-3.398, 5.482, 13.752], [-8.96, 5.467, 13.762], [-3.357, 3.533, 13.554], [-8.866, 3.527, 13.55], [-2.933, 1.551, 13.856], [-8.376, 1.568, 13.844], [-11.399, 9.615, 16.042], [-13.442, 11.1, 15.889], [-7.016, 9.131, 15.903], [-9.077, 10.615, 15.987], [-11.11, 12.121, 15.788], [-11.632, 7.024, 15.911], [-2.634, 8.592, 15.914], [-4.71, 10.122, 16.106], [-6.798, 11.62, 15.888], [-7.226, 6.536, 15.897], [-9.328, 8.099, 15.814], [-2.886, 5.969, 15.748], [-4.956, 7.604, 15.808], [-10.779, 8.233, 17.942], [-12.873, 9.789, 17.957], [-6.405, 7.749, 17.886], [-8.491, 9.246, 17.927], [-10.542, 10.844, 17.96], [-12.566, 12.343, 17.878], [-2.072, 7.214, 17.87], [-4.119, 8.735, 17.966], [-6.209, 10.318, 17.97], [-8.231, 11.855, 17.93], [-8.735, 6.732, 17.853], [-3.863, 11.374, 17.951], [-4.356, 6.228, 17.847], [-10.197, 6.918, 19.945], [-12.255, 8.454, 19.945], [-5.836, 6.407, 19.945], [-7.894, 7.942, 19.945], [-9.952, 9.477, 19.945], [-12.011, 11.012, 19.945], [-1.476, 5.895, 19.945], [-3.534, 7.43, 19.945], [-5.592, 8.965, 19.945], [-7.65, 10.5, 19.945], [-9.708, 12.035, 19.945], [-3.289, 9.989, 19.945], [-5.347, 11.524, 19.945], [-11.406, 9.647, 22.001], [-13.464, 11.183, 22.001], [-7.045, 9.136, 22.001], [-9.103, 10.671, 22.001], [-11.161, 12.206, 22.001], [-11.651, 7.089, 22.001], [-2.684, 8.624, 22.001], [-4.742, 10.159, 22.001], [-6.8, 11.694, 22.001], [-7.29, 6.577, 22.001], [-9.348, 8.112, 22.001], [-2.929, 6.066, 22.001], [-4.987, 7.601, 22.001]]}, "run_times": ["search of a film's placings with PET-MAD (108 atoms): 65 s on 16 vCPUs (Intel Xeon).", "r²SCAN+rVV10 relaxation of a slab, 5 runs (52 to 108 atoms): 58 to 384 s each on 16 vCPUs (AMD EPYC, Intel Xeon).", "r²SCAN+rVV10 levels of a slab (108 atoms): 271 s on 16 vCPUs (Intel Xeon)."]}